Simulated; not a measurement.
{"formula": "Sr3Au3In8", "space_group": "C2/m", "property": "Bader charges", "method": {"name": "r²SCAN, with Bader's analysis of the density", "program": "our DFT code", "known_error": "In our tests on over 100 crystals, our DFT code's and VASP's mean charges of an element differed by 0.01 e in the median, and by about 0.3 e at most, in perchlorates, where our DFT code's match a calculation with all the electrons."}, "notes": ["Sites are numbered by element in the order of the structure's list, and are given only where an element's atoms differ by 0.05 e or more.", "A Bader charge is not an oxidation state: in a salt it's usually smaller, and in an alloy it also counts how the atoms share the space.", "Our own script averages the atoms' charges, and gives any maximum of the density on a bond between two like atoms of a non-metal or metalloid to those atoms.", "Electrons between the atoms, as in an electride, count as an atom's unless the density has a maximum there.", "The values leave out spin–orbit coupling."], "structure": {"cell": {"a": 17.599, "b": 4.824, "c": 10.404, "beta": 125.99}, "sites": [["Sr", "2a", 0, 0, 0], ["Sr", "4i", 0.29, 0, 0.2842], ["Au", "2c", 0, 0, 0.5], ["Au", "4i", 0.3493, 0, 0.9917], ["In", "4i", 0.1415, 0, 0.4324], ["In", "4i", 0.1509, 0, 0.8722], ["In", "4i", 0.3446, 0, 0.7199], ["In", "4i", 0.497, 0, 0.3224]], "relaxed_in": "r²SCAN", "starting_structure": "a calculated one from the Alexandria database"}, "values": {"mean_charges_e": {"Sr": 1.37, "Au": -1.18, "In": -0.07}, "charges_of_unlike_sites_e": {"Sr1": 1.41, "Sr2": 1.35, "Au1": -1.04, "Au2": -1.25, "In1": -0.27, "In2": 0.15, "In3": -0.32, "In4": 0.16}, "mean_basin_volumes_Å3": {"Sr": 19.9, "Au": 29.6, "In": 26.1}}, "ground_state": {"method": "r²SCAN", "program": "our DFT code", "energy_above_hull_meV_per_atom": 52, "magnetic_order": "none"}, "run_times": {"this_property": ["Our DFT code, r²SCAN single point with Bader charges (14 atoms, 240 k-points): 14 s on 16 vCPUs (AMD EPYC)."]}}